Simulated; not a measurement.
{"formula": "Ba3Sr2CaS6", "space_group": "C2/m", "property": "electronic permittivity and Born charges", "method": {"name": "HSE06 perturbation theory, with the ions held, on the structure from r²SCAN+rVV10", "program": "dft", "known_error": "In our tests of HSE06 on 19 crystals without moments, the electronic permittivity was typically 2% from the measured one, and at worst 35% too low."}, "notes": ["The indices and the reflectance, at normal incidence, hold well below the gap and above the vibrations, and the polarisability is by Clausius and Mossotti's relation. A single permittivity is a mean over directions, and the single index and the reflectance follow from the mean electronic permittivity. The principal indices are listed lowest first, and the birefringence is their spread.", "Tensors have x along a and y in the plane of a and b, and a Born tensor is that of the atom at its site's listed position, with a row for each direction of the field. An element's sites are numbered in the structure's order.", "The structure's stability wasn't tested in HSE06.", "The remaining notes are on the crystal's structure and ground state.", "The gap in r²SCAN+rVV10 is typically 20 to 30% too narrow, by our tests."], "caution": "Some of these results are doubtful; see the notes after them.", "structure": {"cell": {"a": 7.521, "b": 13.022, "c": 7.551, "beta": 109.41}, "sites": [["Ba", "2a", 0, 0, 0], ["Ba", "4g", 0, 0.3325, 0], ["Sr", "4h", 0, 0.1666, 0.5], ["Ca", "2d", 0, 0.5, 0.5], ["S", "4i", 0.2517, 0, 0.7317], ["S", "8j", 0.2397, 0.3373, 0.731]], "relaxed_in": "r²SCAN+rVV10", "starting_structure": "a calculated one from the Alexandria database"}, "values": {"electronic_permittivity": 4.33, "refractive_index": 2.08, "principal_refractive_indices": [2.079, 2.08, 2.087], "birefringence": 0.008, "reflectance_below_the_gap": 0.123, "electronic_polarisability_Å3_per_formula_unit": 43.8, "electronic_permittivity_tensor": [[4.32, 0, 0], [0, 4.32, 0], [0, 0, 4.36]], "born_charges_e": [{"site": "Ba1", "mean": 2.56, "tensor": [[2.55, 0, 0.07], [0, 2.48, 0], [0.06, 0, 2.64]]}, {"site": "Ba2", "mean": 2.56, "tensor": [[2.5, 0, -0.04], [0, 2.54, 0], [-0.03, 0, 2.64]]}, {"site": "Sr", "mean": 2.38, "tensor": [[2.42, 0, 0], [0, 2.42, 0], [0, 0, 2.31]]}, {"site": "Ca", "mean": 2.35}, {"site": "S1", "mean": -2.46, "tensor": [[-2.45, 0, 0], [0, -2.46, 0], [0, 0, -2.47]]}, {"site": "S2", "mean": -2.47, "tensor": [[-2.46, -0.01, 0], [0, -2.46, 0], [0, 0, -2.49]]}]}, "ground_state": {"method": "r²SCAN+rVV10", "program": "dft", "energy_above_hull_meV_per_atom": 30, "magnetic_order": "none"}, "notes_on_the_results": {"notes": ["Those differ slightly, which adds to the error of any difference between the runs, and can by itself fail a check.", "The field's k-mesh was a little too coarse. So HSE06's response is corrected by two thirds of the change that r²SCAN shows from that mesh to a converged one, since HSE06's electronic permittivity changed by about that share in our tests. Uncorrected, the mean electronic permittivity is 4.29."]}, "run_times": {"this_property": ["HSE06 single point (12 atoms, 16 k-points): 19 s on 16 vCPUs (AMD EPYC).", "HSE06 DFPT permittivity and Born charges with their ground state (12 atoms, 16 k-points): 8.6 min on 16 vCPUs (Intel Xeon).", "r²SCAN DFPT permittivity and Born charges with their ground state (12 atoms, 16 k-points): 50 s on 16 vCPUs (Intel Xeon).", "r²SCAN DFPT permittivity and Born charges with their ground state (12 atoms, 36 k-points, further k-points of its own for the field's response): 27 s on 16 vCPUs (Intel Xeon).", "Together these used 2.7 vCPU-hours."]}}